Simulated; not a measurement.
{"formula": "Ti2Mn", "space_group": "I4/mcm", "property": "magnetic ground state among collinear orders", "method": {"name": "r²SCAN", "program": "dft", "known_error": "On metals of V to Ni other than oxides and halides in our tests, it told rightly whether a magnet has a net moment or is an antiferromagnet in 82 of 96, made strong magnets' net moments 14% too large on average, and gave moments to 13 of 22 that have no magnetic order. Its competing phases and elements may have used any of our builds. Put on one zero, their energies agreed within 0.13 meV per atom in nine of ten, but about one magnetic run in fifty ended in another state."}, "notes": ["The moments are spins alone, and a site's is that within a sphere whose radius is about 0.4 of its atom's shortest bond.", "The polarisation is averaged over about 0.1 eV.", "Moments that are too large can reverse the polarisation's sign, as they do in iron.", "In our tests r²SCAN made most magnetic metals' net moments too large, a few by over half. A weak moment can be several times too large, and even a large one may not be real."], "caution": "Some of these results are doubtful; see the notes after them.", "structure": {"cell": {"a": 6.094, "c": 5.264}, "sites": [["Ti", "8h", 0.1668, 0.6668, 0], ["Mn", "4a", 0, 0, 0.25]], "relaxed_in": "r²SCAN", "starting_structure": "a guess, made by putting other elements into a known structure and scaling its cell"}, "values": {"magnetic_order": "ferrimagnetic", "kind_of_order_is_decided_in_this_method": true, "net_moment_μB_per_formula_unit": 0.5, "magnetisation_T": 0.12, "site_moments_μB": {"Ti": 1.04, "Mn": -2.57}, "spin_polarisation_at_fermi_level_percent": 36, "list_of_orders": [{"order": "the ground state's order (spins opposed in all of the Mn–Ti pairs at 2.62 Å, none of the Mn–Mn pairs at 2.63 Å and none of the Ti–Ti pairs at 3.21 Å)", "energy_meV_per_magnetic_atom": 0}, {"order": "spins opposed in all of the Mn–Ti pairs at 2.62 Å and none of the Mn–Mn pairs at 2.63 Å (1.1 μB on only half of the Ti)", "energy_meV_per_magnetic_atom": 91}, {"order": "spins opposed in half of the Mn–Ti pairs at 2.62 Å, none of the Mn–Mn pairs at 2.63 Å and all of the Ti–Ti pairs at 3.21 Å (0.6 μB on Ti)", "energy_meV_per_magnetic_atom": 165}]}, "ground_state": {"method": "r²SCAN", "program": "dft", "energy_above_hull_meV_per_atom": 105}, "notes_on_the_results": {"notes": ["By their coarse meshes of k-points, the list's energies can be several meV off.", "Another structure of this formula, one from OQMD in space group Cmcm, lies 85 meV per atom below the crystal.", "This is the lowest state found from 21 collinear starts. The list's distances and energies, per Mn, are from rougher runs with fewer k-points, on the structure relaxed from parallel spins. Some spins of a parallel start turned over by themselves, so there is no relaxed parallel state to compare with. The list leaves out further states, from +186 up."]}}